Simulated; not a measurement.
{"formula": "La4Co3RuSi4", "space_group": "P-4m2", "property": "orbital make-up of the electronic states", "method": {"name": "r²SCAN, with Löwdin's projections of the states", "program": "our DFT code", "known_error": "In our tests on 61 crystals, our DFT code and VASP agreed within 0.05 eV on a centre and 1 point on a share nine times in ten, but another choice of orbitals often changes a share by 10 to 60% of itself, and typically moves a centre by 0.1 eV, or by 0.3 for an early metal's d and 0.7 for a metal's p."}, "notes": ["Our DFT code projects the states on free atoms' orbitals, made orthogonal by Löwdin's method, and our own script averages over energy, so counts and shares are approximate.", "A shell's centre is the mean energy of the middle 80% of its filled states, over all its element's atoms, and its marks are the means around their 10% and 90% points. Its count includes its share of the bonds, so a formally empty shell has one too.", "Energies are from the Fermi level, and states are counted down to −12 eV, or −17 for La 5d and Si 3p. A shell may have gaps between its marks, so its centre is a mean and needn't be a level. Weight in a distant band can pull a mark far out, and the centre too.", "Densities of states are of both spins, and are converged to about 5%, except beside narrow peaks and in dips. Those at the Fermi level are averaged over about 0.1 eV, so beside a steep edge they take in its tail.", "The rest of the states lies in shells that aren't named, such as most elements' outer s, or in no orbital, as between the atoms. Most metals' empty p shells aren't projected on, so their neighbours' counts and shares take in part of that weight.", "The d shell of La is wide enough to take in part of the neighbours' states, so its weight in the filled states and at the Fermi level can be too high.", "The f shell of La is empty in the free atom, so its count is mixed in from other states, and its weight in the filled states and at the Fermi level depends much on the projection.", "The remaining notes are on the crystal's structure and ground state.", "r²SCAN puts the magnetic metals Cr, Fe and Co too low in energy beside many of their compounds, so one that has been made can seem unstable, most of all where that element is among its competing phases.", "r²SCAN can give a metal moments that are too large, or that the real one lacks, and can choose the wrong order."], "caution": "The crystal's structure or ground state is in some doubt; see the notes after the results.", "values": {"filled_shells": {"La 5d": {"electrons_per_atom": 2.4, "centre_eV": -1.98, "lower_mark_eV": -6.4, "upper_mark_eV": -0.3}, "La 4f": {"electrons_per_atom": 0.2, "centre_eV": -1.75, "lower_mark_eV": -4.7, "upper_mark_eV": -0.3}, "Co 3d": {"electrons_per_atom": 7.9, "centre_eV": -1.96, "lower_mark_eV": -3.6, "upper_mark_eV": -0.8}, "Ru 4d": {"electrons_per_atom": 7.4, "centre_eV": -2.79, "lower_mark_eV": -5.2, "upper_mark_eV": -1.0}, "Si 3p": {"electrons_per_atom": 2.9, "centre_eV": -2.99, "lower_mark_eV": -5.1, "upper_mark_eV": -1.0}}, "states_at_the_fermi_level_per_eV_per_atom": 0.36, "mean_states_per_eV_per_atom_in_ranges_from_the_fermi_level": {"−1.5 to 0 eV": 1.01, "−0.3 to 0 eV": 0.59, "0 to 0.3 eV": 0.3, "0 to 1.5 eV": 0.78}, "shares_at_the_fermi_level_percent": {"La 5d": 46, "Co 3d": 20, "Si 3p": 17, "Ru 4d": 5, "La 4f": 4, "the rest": 8}, "states_at_the_fermi_level_per_eV_per_atom_of_its_element": {"La 5d": 0.5, "La 4f": 0.045, "Co 3d": 0.28, "Ru 4d": 0.23, "Si 3p": 0.18}}, "structure": {"cell": {"a": 4.077, "c": 14.815}, "sites": [["La", "2g", 0, 0.5, 0.1511], ["La", "2g", 0, 0.5, 0.6561], ["Co", "1a", 0, 0, 0], ["Co", "1b", 0.5, 0.5, 0], ["Co", "1c", 0.5, 0.5, 0.5], ["Ru", "1d", 0, 0, 0.5], ["Si", "2g", 0, 0.5, 0.4189], ["Si", "2g", 0, 0.5, 0.9224]], "relaxed_in": "r²SCAN", "starting_structure": "a calculated one, made by putting other elements into a structure from the Materials Project or the Crystallography Open Database and relaxing it with the learned potential PET-OMat"}, "ground_state": {"method": "r²SCAN", "program": "our DFT code", "energy_above_hull_meV_per_atom": 6, "magnetic_order": "antiferromagnetic", "kind_of_order_is_decided_in_this_method": false}, "notes_on_the_results": {"notes": ["Within 1.5 eV of the Fermi level the density of states, per eV and atom and averaged over about 0.1 eV, is highest (1.74) at −1.30 eV. It stays above half of that from −1.93 to −1.02 eV, which reaches beyond those 1.5 eV. Within 1.5 eV of the Fermi level it is lowest (0.30) at +0.25 eV.", "The remaining notes are on the crystal's structure and ground state.", "The magnetic order is undecided, since the lowest states are too close to rank with confidence.", "In its magnetic order, a distortion strains the crystal by up to 0.4%, which is averaged out in the structure that is given."]}, "run_times": {"this_property": ["Our DFT code, r²SCAN single point with density of states (24 atoms, 108 k-points, 720-point k-mesh for the density of states, spin-polarised): 12 min on 16 vCPUs (AMD EPYC)."]}}